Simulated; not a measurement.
{"formula": "Ti2PTe", "space_group": "R3m", "property": "electric field gradients and quadrupole couplings", "method": {"name": "r²SCAN", "program": "dft", "known_error": "In our tests on 74 crystals, 83 quadrupole couplings of various elements lay typically 10% from the measured ones, and within 25% four times in five, though small ones can be far off."}, "notes": ["The gradients are for atoms at rest. Vzz is the tensor's principal value of largest size. A coupling is the size of eQVzz/h, for the isotope's tabulated quadrupole moment Q (Stone, IAEA, INDC(NDS)-0833, 2021). A site's number counts its element's sites in the structure's order.", "Spin–orbit coupling is left out, which can move the gradients at and beside Te. In our tests it moved some heavy elements' by next to nothing, and Bi's in Bi₂Se₃ by over half."], "caution": "Some of these results are doubtful; see the notes after them.", "structure": {"cell": {"a": 3.652, "c": 19.124}, "sites": [["Ti", "3a", 0, 0, 0], ["Ti", "3a", 0, 0, 0.2034], ["P", "3a", 0, 0, 0.6008], ["Te", "3a", 0, 0, 0.7701]], "relaxed_in": "r²SCAN", "starting_structure": "a calculated one from the Alexandria database"}, "values": {"sites": {"Ti1": {"Vzz_1e21_V_per_m2": 1.24, "asymmetry": 0.0, "Vzz_axis": "along c", "isotope": "49Ti", "quadrupole_coupling_size_MHz": 7.39, "highest_NQR_line_MHz": 1.58}, "Ti2": {"Vzz_1e21_V_per_m2": 0.6, "asymmetry": 0.0, "Vzz_axis": "along c", "isotope": "49Ti", "quadrupole_coupling_size_MHz": 3.58, "highest_NQR_line_MHz": 0.768}, "P": {"Vzz_1e21_V_per_m2": 0.75, "asymmetry": 0.0}, "Te": {"Vzz_1e21_V_per_m2": 5.79, "asymmetry": 0.0}}}, "ground_state": {"method": "r²SCAN", "program": "dft", "energy_above_hull_meV_per_atom": 102, "magnetic_order": "none"}, "notes_on_the_results": {"notes": ["At P and Te, a coarser mesh of k-points may change the gradient by up to a quarter, or by 0.04 × 10²¹ V/m² where it is small."]}, "run_times": {"this_property": ["r²SCAN single point with electric field gradients (4 atoms, 16,384 k-points): 15 s on 16 vCPUs (AMD EPYC).", "r²SCAN single point with electric field gradients (4 atoms, 5,324 k-points): 51 s on 4 vCPUs (Intel Xeon).", "Together these used 7.4 vCPU-minutes."]}}